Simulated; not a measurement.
{"formula": "Ba4NbTaO9", "space_group": "P6_3/m", "property": "random alloy", "of": {"alloy": "Ba4(Nb1-xTax)2O9", "x": 0.5}, "method": {"name": "r²SCAN on a special quasirandom cell of 120 atoms, at 0 K and without the entropy of mixing; the gap is HSE06's without spin–orbit coupling, self-consistent on one k-point, plus what a dense mesh adds in the end members, and with degenerate band edges averaged", "program": "The DFT code, and icet 4.0 for the arrangement", "known_error": "In our tests on 35 oxides of early transition metals to which it gave over 4 eV, HSE06's gap was always wider than the measured one, mostly an edge of absorption, by 1.0 eV on average; in 15 alloys, mostly of tetrahedral semiconductors, its bowing was 0.2 eV off on average."}, "notes": ["In our tests two codes' mixing energies differed by up to 1.3 meV per atom, which here would be 0.04 eV in the interaction parameter.", "The distances are means over each shared site's 6 nearest atoms.", "The formation energy is relative to bcc Ba, bcc Nb, bcc Ta and O₂ molecules."], "structure": {"cell": {"a": 6.093, "c": 16.53}, "sites": [["Ba", "2a", 0, 0, 0.25], ["Ba", "2b", 0, 0, 0], ["Ba", "4f", "1/3", "2/3", 0.1344], [{"Nb": 0.5, "Ta": 0.5}, "4f", "1/3", "2/3", 0.6593], ["O", "6h", 0.4735, 0.0446, 0.25], ["O", "12i", 0.1095, 0.3558, 0.6086]], "relaxed_in": "r²SCAN", "starting_structure": "one between the relaxed Ba4Nb2O9 and Ba4Ta2O9, both begun in the structure of Ba4Nb2O9, which is a calculated one from the Materials Project"}, "values": {"band_gap_eV": 5.33, "band_gap_with_spin_orbit_eV": 5.32, "gap_type": "direct", "valence_top_at": "M", "conduction_bottom_at": "M", "gaps_to_the_conduction_edge_at_other_points_eV": {"Γ": 5.56}, "bowing_at_this_x_eV": 0.25, "end_members_gaps_in_this_structure_eV": {"Ba4Nb2O9": 5.16, "Ba4Ta2O9": 5.59}, "mixing_energy_meV_per_atom": -0.3, "interaction_parameter_eV_per_shared_site": -0.009, "formation_energy_eV_per_atom": -3.189, "density_g_per_cm3": 6.04, "volume_Å3_per_atom": 17.72, "volume_above_vegards_law_percent": 0.0, "mean_nearest_neighbour_distances_Å": {"Nb–O": 2.03, "Ta–O": 2.02}}, "ground_state": {"method": "r²SCAN", "program": "dft", "energy_above_hull_meV_per_atom": 0}, "notes_on_the_results": {"notes": ["The structure is the supercell's average, in Ba4Nb2O9's symmetry, and the atoms lie up to 0.06 Å from its sites. A learned potential took the relaxation's first steps, and DFT finished it."]}, "run_times": {"this_property": ["The learned potential PET-MAD, first guess at the structure, which DFT may not use, 2 runs (30 atoms): 9 to 11 s each on 4 vCPUs (AMD EPYC).", "r²SCAN single point, 2 runs (30 atoms): 11 s (32 k-points, spin-polarised) and 11 s (108 k-points) on 16 vCPUs (AMD EPYC).", "r²SCAN relaxation (30 atoms, 32 k-points, 5 steps): 12 s on 16 vCPUs (AMD EPYC).", "r²SCAN single point with band energies, 2 runs (30 atoms, 32 k-points): 17 s (bands at 26 k-points) and 20 s (bands at 50 k-points) on 16 vCPUs (AMD EPYC).", "r²SCAN single point, 2 runs (30 atoms): 10 s (108 k-points) and 11 s (32 k-points, spin-polarised) on 16 vCPUs (AMD EPYC).", "r²SCAN single point, 2 runs (30 atoms, 32 k-points): 25 to 28 s each on 4 vCPUs (AMD EPYC).", "r²SCAN relaxation, 2 runs (5 steps): 13 s (30 atoms, 32 k-points) and 98 s (120 atoms, 2×2×2 k-mesh) on 16 vCPUs (AMD EPYC).", "r²SCAN single point with band energies, 3 runs: from 9 s (30 atoms, 32 k-points, bands at 23 k-points) to 30 s (120 atoms, 1 k-point, bands at 3 k-points) on 16 vCPUs (AMD EPYC), summing to 57 s.", "r²SCAN single point with band energies, 2 runs (30 atoms, 4 k-points, bands at 2 k-points): 12 s each on 4 vCPUs (AMD EPYC).", "The learned potential PET-MAD, relaxations of the shaken end members, with the choice of their supercell (120 atoms): 78 s on 4 vCPUs (AMD EPYC).", "HSE06 single point with band energies, 4 runs (30 atoms, bands at 2 k-points): from 24 s (18 k-points) to 58 s (4 k-points) on 16 vCPUs (AMD EPYC), summing to 2.5 min.", "icet and the learned potential PET-MAD, search for a special quasirandom structure, and its relaxation to start DFT from (120 atoms): 82 s on 4 vCPUs (AMD EPYC).", "r²SCAN+SOC single point with band energies, 2 runs (30 atoms, 4 k-points, bands at 2 k-points): 10 to 12 s each on 16 vCPUs (AMD EPYC).", "HSE06 single point with unfolded bands (120 atoms, 1 k-point, bands at 2 k-points): 59 min on 16 vCPUs (AMD EPYC).", "Together these used 18 vCPU-hours.", "Its runs, timed or not, include those on its pure end members."]}}